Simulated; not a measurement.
{"film": "W", "face": "W(110)", "precursor": "W(CH3)6", "co_reactants": ["(CH3)3CNH2"], "about": "A calculated cycle of thermal atomic layer deposition (ALD), in growth on one face of the film itself, so it says nothing of nucleation on another material. Its values are calculated, and use a measurement only where they say so. The precursor and the process may never have been tried, and volatility wasn't calculated. * marks an adsorbed species, (g) a gas and (s) a solid. Formulas show which atoms are joined, and no multiple bonds.", "caveat": "In rev-vdW-DF2's tests of this slab with Cl, CO and an adatom, a finer k-mesh than the energies' moved an energy of adsorption by up to 0.04 eV (2.1%), a wider cell (where the site was the same) by 0.010 eV (0.5%), and more held layers by 0.02 eV (0.8%), where the percentages are of those energies' mean size.", "series": ["Thermal ALD on W(110) with (CH3)3CNH2, in which the metal's precursor changes", "Thermal ALD on W(110) from W(CH3)6, in which the co-reactant changes", "Thermal ALD from W(CH3)6 and (CH3)3CNH2, in which the film or its face changes"], "conditions": "W(CH3)6 at 10 Pa for 2 s, then (CH3)3CNH2 at 100 Pa for 10 s, each followed by 5 s in vacuum.", "method": {"slab": "The slab was cut from the crystal at rev-vdW-DF2's lattice (a = 3.172 Å), and is 6.7 Å thick, with its lowest 50% of atoms held.", "dft": "Plane-wave PAW DFT in our DFT code. Each adsorbed fragment and each step was calculated alone on a slab about 11 to 14 Å wide. Learned potentials proposed poses and paths, and rev-vdW-DF2 gave the structures and the adsorbates' harmonic vibrations. r²SCAN+rVV10, optB88-vdW and RPBE are single points on those. optB88-vdW is close kin to rev-vdW-DF2, so their agreement shows little. RPBE has no dispersion, and can leave a molecule unbound on those structures, which acts as a false barrier to its landing, so its kinetics means little for bulky precursors.", "network": "The steps were listed by rule: the loss of each ligand, the scissions of small fragments, chosen transfers of H and of ligands, and the ways to volatile products. A step outside that list may be faster. A metal complex or silane that any of our cycles doses is taken only in the pose in which it lands, even where a step makes it on the face. Some have a form that is lower by 0.2 to about 2 eV, so such a step can be far too slow. A larger ligand breaks down only by the one or two routes that a rough search with the learned potential PET-MAD found easiest, and takes H in one order. That choice matters: for one Ru precursor, adding other cycles' carbon fragments cut the growth 7 to 600 times, and the precursor's own deposition thousands of times.", "rates": "Harmonic transition-state theory, on the adsorbates' own modes less a saddle's lowest, with those under 50 cm⁻¹ raised to that, and ideal gases with their full entropy. There's no tunnelling, and equivalent paths count once. Diffusion and a molecule's landing in its adsorbed state are assumed to have no barrier. An atom joins or leaves a solid, with no barrier, as a bare adatom. On a flat face a lone one usually lies well above the solid, so the last ligand may leave more easily at a real step or island. A metal atom can also do so with one of the face's O, as at a kink, and in a further run with one halogen. Either can give etching, which may or may not be real. Where DFT's layers of a compound film's own elements, or of Al or Zn, gather into islands, atoms also pass straight between those and the solids, which can speed etching as well as growth, though a step's values are a lone adatom's. Other atoms first have to leave theirs.", "simulation": "Our own mean-field rate equations, with 15 sites a nm² and nothing fitted to measurements, ran from the clean face for up to 100 cycles. Residues can go on building up for thousands, so even a growth that isn't marked as still changing may later fall, or stop. By-products never return, one with a metal, Si or B but no C or H leaves no faster than its vapour pressure in that functional allows (where it isn't also a reactant, and the calculated solids and 100 Pa of O2 can make it up; RPBE's is often many powers of ten above the others', and can give false etching), and the face keeps its structure. In a cycle, residues stay on top and block the face, and a solid that their chemical potentials favour is only noted. The precursor was also run by itself, on the steps that all its cycles on this face share, and once more with its metal's carbides, nitrides, oxides and phosphides free to grow and one atomic layer of the film within reach. Any carbon of its own can also become graphite, with no barrier, in a third such run, and in no other. In those three its own O, and its N except on a nitride, are crowded as its other fragments are. No other solid has a surface of its own, so the model can miss the growth of an oxide that ends a real window. The cycles ended sooner only where they repeated exactly, or were very slow to integrate. Any others are marked as still changing if their deposit varied by over 5% plus 0.005 atoms a nm² in the last 30, unless they swing. A swing's mean can depend on the time steps. Bare foreign adatoms that are under 1e-20 a site name no solid, unless the face also holds islands of them, or bare carbon chains.", "crowding": "A fragment's binding weakens as in DFT's layers of it, or of one with the same two or more atoms other than H, and steeply beyond the densest, which a small cell can make too sharp for a large ligand. Any other, and NH3, is raised by the layer's spreading pressure times its van der Waals footprint, and if it's volatile by at most its binding. Any attraction in DFT's layers is left out, unless single atoms gather into islands. A gas with a calculated vapour pressure counts as volatile above 1e-4 Pa, a sharp switch that can itself start or stop the growth. Only this cycle's own layers lend their curves, so another cycle on this face may crowd the same fragment differently. A molecule that may lie on top of the layer takes almost no room, so one that evaporates slowly can pile up past a layer. A metal complex's saddle is raised as its reactants are, and any other by the mean of its two sides. There are no hydrogen bonds between unlike species, so NH3 and H2O are hindered too much. In 5678 of our rev-vdW-DF2 calculations of a fragment or a saddle in a layer of another, made after this rule was chosen, the mean rise was 0.52 eV, and 0.80 eV by this rule, whose mean error was 0.50 eV (77% of the rises' mean size). 40% of those layers were of O, CO, Cl or F, and 75% on pure metals. A full layer can jam, since a step's products need their whole size in it, which can give a false lack of growth. Growth can be very sensitive to those sizes: making one residue 7% smaller cut one cycle's a hundredfold, and giving fragments that differ only in H their own sizes, in place of one, moved some onsets by over 200 K, in several functionals alike. The model also assumes that H crowds only H, that bare metal atoms crowd only each other, that a co-reactant's own O, N, halogen, Si, B, Al or Zn species crowd only each other (but for O beside a halide or oxide precursor), and that all the rest crowd each other. In DFT's layers those groups do crowd each other. The assumption stands in for a real layer's defects and for reactions on top of it, so the groups' amounts can add up to more than a real face holds. One further run has a single group. Where a layer was calculated in two cells, and its lone fragment binds more strongly in the wider one than in the narrower, that gain is left out, as is any smaller repulsion."}, "checks_against_measurements": ["This model missed our pass mark against published processes (70% of each outcome right, and temperatures within 50 K, better than guessing their median and 75% in order). So did an earlier version, whose cases guided its changes. It ran at its own doses, on flat faces, and is fitted to no case, but wasn't built blind to any. Growth counted, self-limited or not, at any temperature that the paper tried, unless one foreign solid stayed favoured. The figures are rev-vdW-DF2's. Its new cases are too few for a pass. Of 6 processes that grew the metal, it grew it in 3, but all of those are just old cases with one more dose. In 6 that grew an oxide or a nitride, it grew no metal, but nothing else either. For 7 precursors, its temperatures of decomposition were a mean 219 K from the published ones (42% of the absolute temperature; +162 K with its sign), or 120 K (23%; +40 K) if their carbon can become graphite, against 85 K for guessing their median. Many of the published ones are only upper bounds, and one is disputed. On the old cases, which are no test of the changes, it grew the metal in 19 of the 24 that did (RPBE in 4, and rev-vdW-DF2 in 2 if every adsorbate crowds every other), and wrongly in 3 of the 11 that didn't. It was off by 78 K (16%; +58 K) in 18 lowest reported temperatures of growth, against 47 K for guessing, and by 267 K (50%; +255 K) in 8 of decomposition, or 126 K (24%; +37 K) with graphite, against 86 K. Temperatures outside 50 to 650 °C count as those ends, and without graphite 9 of the 15 precursors didn't decompose below 650 °C. Most of the processes that grew the metal burn the ligands of Ru, Rh or Ir, and none confirms the model's growth from a chloride, or of a silicide or an aluminide.", "The model also missed our pass mark on published processes for Co, Cu, Ni, Pt, W and four nitrides, with no silicide or aluminide among them. They were listed beforehand, but the model was then changed after runs on closely related cycles, and a few weren't calculated. In rev-vdW-DF2 it grew the metal in 13 of 15 that did (7 if every adsorbate crowds every other, and 4 in RPBE), though two of those were only a Cu precursor's own decomposition. The count stayed at 13 until more of nitrogen's steps were added, which made it 14, but that came after these results had been seen, so the gain is no test. It grew the metal in just 2 of 12 more that had been set aside as poorer tests. It grew a conducting nitride in 2 of 10 that did, and only from 450 °C. Of 28 that gave an oxide, another nitride or nothing, it wrongly grew the conductor in 11 (4 with that crowding), and nothing in 14. With O₂ or O₃ as the only co-reactant, all 12 processes of Co, Cu, Ni and W really gave oxides, but it gave the metal in 7. It was off by a mean 122 K (23% of the absolute temperature; +89 K with its sign) in 11 lowest reported temperatures of growth, most of all on the nitrides, against 79 K for guessing their median. In 11 temperatures of decomposition, many only bounds and none on Cu or Ni, it was off by 264 K (51%; +264 K), or 135 K (26%; +84 K) with graphite, against 66 K. Those figures count as 650 °C the 2 that didn't grow below that, and the 7 that didn't decompose (1 with graphite).", "Against the tabulated enthalpies of 26 whole reactions of 12 precursors (halides, carbonyls and RuO₄), for each molecule of precursor, the mean absolute error was 1.57 eV (47% of the mean size) in rev-vdW-DF2, 1.59 (47%) in r²SCAN+rVV10, 1.94 (57%) in optB88-vdW and 1.76 (52%) in RPBE. Every one was too far uphill in every method, so the methods' spread doesn't show this error. VASP repeated three of them in all but RPBE, and was a further 0.05 to 0.36 eV uphill (2% to 13% of the error). In rev-vdW-DF2, 93 differences between them of over 0.3 eV (5.1 on average) were 15% off, and 95% had the right sign. So rev-vdW-DF2 missed our pass mark (0.5 eV and 15%). For 3 that burn two precursors' ligands, the mean absolute error was 5.53 eV (8.9% of the mean size) in rev-vdW-DF2, 4.46 (7.1%) in r²SCAN+rVV10, 5.67 (9.1%) in optB88-vdW and 4.88 (7.8%) in RPBE. So rev-vdW-DF2 missed our pass mark (the same).", "Against 15 barriers of small molecules on Ru, Rh, Ir and NiAl, derived from measurements (three are those of functionals that match molecular beams, one of them RPBE), the mean absolute error was 0.41 eV (46% of the mean size) in rev-vdW-DF2, 0.50 (55%) in r²SCAN+rVV10, 0.35 (39%) in optB88-vdW and 0.16 (18%) in RPBE. On average rev-vdW-DF2 put the 7 from the gas 0.56 eV (77%) too low, the 5 splittings on the surface 0.29 eV (31%) too low and the 3 recombinations 0.28 eV (22%) too high. In rev-vdW-DF2, 29 differences between them of over 0.2 eV (0.87 on average) were 58% off, and 86% had the right sign. So rev-vdW-DF2 missed our pass mark (0.2 eV and 25%, with differences under 50% off and 85% right in sign). RPBE met it. Trends between faces are barely tested. No measured case had a halogen, a precursor or a large ligand, or was on Mo or a silicide.", "Against 9 binding energies of H, O and small molecules on Ru, Rh and Ir, derived from measurements, the mean absolute error was 0.33 eV (29% of the mean size) in rev-vdW-DF2, 0.49 (43%) in r²SCAN+rVV10, 0.33 (29%) in optB88-vdW and 0.29 (25%) in RPBE. In rev-vdW-DF2, all of them were too strong. RPBE's error is mostly that of NH₃ and two alkanes, which it binds too weakly or not at all. In rev-vdW-DF2, 7 differences between them of over 0.2 eV (0.61 on average) were 25% off, and 100% had the right sign. So rev-vdW-DF2 missed our pass mark (0.2 eV and 25%, with differences under 50% off and 85% right in sign). Trends between faces are barely tested. No measured case had a halogen, a precursor or a large ligand, or was on Mo or a compound."], "this_network": {"fragments": 66, "steps": {"with a saddle": 101, "with no saddle on their lowest proposed path": 1, "with an estimated top": 4}, "layers": 11}, "how_steps_are_given": "Each functional's list is the reaction energy and the barrier (electronic, in eV), and log10 of the rate constant per second at 200, 300 and 400 °C. All are for the bare face, and count from reactants that lie apart, so crowding changes them. A rate is the constant times each reactant's coverage, and a landing's is for one site at its dose's pressure. The bonds and the prefactor are rev-vdW-DF2's, and the prefactor goes with the electronic barrier at 300 °C. The lists of fastest steps rank only scissions, chosen transfers and desorption, and not additions or most other reverse steps, which may be faster.", "cycle": {"simulation": "rev-vdW-DF2's at 400 °C", "outcome": "no growth of W, with solid C favoured", "route": "A closed route for one unit of film, which doesn't run at any useful rate. It's pieced together from the commonest steps in any of that simulation's cycles, with a preference for taking up a co-reactant and for ordinary by-products.", "net": {"reaction": "W(CH3)6(g) + 3/4 (CH3)3CNH2(g) → W(s) + 3 CH3CH2CH3(g) + 3/4 NH3(g)", "electronic energy, and free energy at 200, 300 and 400 °C with each gas at 1 bar, in eV": {"rev-vdW-DF2": [-5.19, -6.3, -6.56, -6.81], "r²SCAN+rVV10": [-5.17, -6.28, -6.54, -6.79], "optB88-vdW": [-4.94, -6.06, -6.32, -6.56], "RPBE": [-5.5, -6.61, -6.87, -7.12]}, "agreement": "The functionals agree on the sign at 300 °C, where they differ by up to 0.55 eV, or 8% of its mean size.", "by_other_methods": {"about": "Enthalpy at 298 K, partly from measurement. The gases and the solid's free atoms are in each method, in Gaussians, with rev-vdW-DF2's vibrations. The atoms condense by their elements' measured enthalpies of sublimation (CRC Handbook, 2000), and a compound forms from its elements in rev-vdW-DF2. It has no spin–orbit coupling, whose lowering of a heavy atom would put deposition further downhill. No rate or simulation uses it. Against the tabulated enthalpies of 12 reductions of gaseous halides and oxides by H₂, the mean absolute error was 0.46 eV (20% of the mean size) in ωB97M-V, 0.55 (23%) in ωB97M(2) and 0.35 (15%) in CCSD(T). So ωB97M-V missed our pass mark (0.5 eV and 15%). On the 26 reactions by which the slabs' methods were checked, the mean absolute error was 0.72 eV (21% of the mean size) in ωB97M-V, 0.85 (25%) in ωB97M(2) and 0.32 (9.4%) in CCSD(T). On the 3 that burn ligands, the mean absolute error was 1.68 eV (2.7% of the mean size) in ωB97M-V, 1.68 (2.7%) in ωB97M(2) and 0.32 (2.1%) in CCSD(T) (on the 1 that gave a value). No scored case had Rh or Ir.", "enthalpy_at_25_°C_eV": {"CCSD(T)": -5.44, "ωB97M-V": -5.63, "ωB97M(2)": -5.16}}}, "doses": [{"dose": "W(CH3)6", "sum": "W(CH3)6(g) + 3/8 C2* → W(s) + 9/4 CH3CH2CH3(g)", "steps": [{"step": "W(CH3)6(g) → W(CH3)6*", "rev-vdW-DF2": [-0.84, 0.0, 3.7, 3.6, 3.6], "r²SCAN+rVV10": [-1.05, 0.0, 3.7, 3.6, 3.6], "optB88-vdW": [-0.88, 0.0, 3.7, 3.6, 3.6], "RPBE": [0.32, 0.32, -3.2, -2.5, -2.0]}, {"step": "W(CH3)6* → W(CH3)5* + CH3*", "rev-vdW-DF2": [-4.26, 0.04, 11.7, 11.7, 11.8], "r²SCAN+rVV10": [-4.71, 0.02, 12.0, 12.0, 12.0], "optB88-vdW": [-3.77, 0.09, 11.2, 11.3, 11.4], "RPBE": [-3.08, 0.17, 10.4, 10.6, 10.8], "bonds_at_the_saddle": "W–C 2.31 Å", "log10_prefactor": 12.1}, {"step": "W(CH3)5* → W(CH3)4* + CH3*", "note": "Its lowest proposed path had no saddle. Any further barrier is the height of a pose on that path over the lowest one.", "rev-vdW-DF2": [-0.69, 0.07, 12.4, 12.5, 12.6], "r²SCAN+rVV10": [-0.83, 0.05, 12.6, 12.6, 12.7], "optB88-vdW": [-0.68, 0.04, 12.6, 12.7, 12.7], "RPBE": [-0.68, 0.0, 13.0, 13.0, 13.0], "log10_prefactor": 13.1}, {"step": "W(CH3)4* → W(CH3)3* + CH3*", "rev-vdW-DF2": [-0.65, 0.05, 12.5, 12.6, 12.7], "r²SCAN+rVV10": [-0.73, 0.03, 12.7, 12.8, 12.8], "optB88-vdW": [-0.64, 0.06, 12.5, 12.5, 12.6], "RPBE": [-0.88, 0.04, 12.6, 12.7, 12.7], "bonds_at_the_saddle": "W–C 2.95 Å", "log10_prefactor": 13.0}, {"step": "W(CH3)3* → W(CH3)2* + CH3*", "rev-vdW-DF2": [-0.95, 0.19, 10.7, 11.0, 11.3], "r²SCAN+rVV10": [-1.1, 0.2, 10.6, 10.9, 11.2], "optB88-vdW": [-0.83, 0.18, 10.8, 11.1, 11.4], "RPBE": [-0.74, 0.22, 10.4, 10.8, 11.1], "bonds_at_the_saddle": "W–C 2.71 Å", "log10_prefactor": 12.7}, {"step": "W(CH3)2* → W(CH2)(CH3)* + H*", "rev-vdW-DF2": [-0.2, 0.4, 10.0, 10.6, 11.0], "r²SCAN+rVV10": [-0.32, 0.43, 9.7, 10.3, 10.8], "optB88-vdW": [-0.07, 0.43, 9.7, 10.3, 10.8], "RPBE": [-0.02, 0.44, 9.6, 10.2, 10.7], "bonds_at_the_saddle": "C–H 1.62 Å", "log10_prefactor": 14.1}, {"step": "W(CH2)(CH3)* → W(CH3)* + CH2*", "rev-vdW-DF2": [0.05, 0.59, 8.0, 9.2, 10.0], "r²SCAN+rVV10": [0.03, 0.58, 8.1, 9.3, 10.1], "optB88-vdW": [-0.04, 0.51, 8.9, 9.9, 10.6], "RPBE": [-0.25, 0.35, 10.6, 11.3, 11.8], "bonds_at_the_saddle": "W–C 2.98 Å", "log10_prefactor": 14.4}, {"step": "W(CH3)* → W* + CH3*", "rev-vdW-DF2": [-0.37, 0.3, 8.1, 8.6, 9.0], "r²SCAN+rVV10": [-0.42, 0.36, 7.4, 8.1, 8.5], "optB88-vdW": [-0.25, 0.35, 7.6, 8.2, 8.6], "RPBE": [-0.01, 0.62, 4.7, 5.8, 6.6], "bonds_at_the_saddle": "W–C 2.70 Å", "log10_prefactor": 11.3}, {"step": "CH3* → CH2* + H*", "times": "5", "rev-vdW-DF2": [-0.43, 0.58, 8.4, 9.3, 10.0], "r²SCAN+rVV10": [-0.52, 0.62, 8.0, 8.9, 9.6], "optB88-vdW": [-0.39, 0.6, 8.1, 9.1, 9.7], "RPBE": [-0.39, 0.62, 8.0, 9.0, 9.7], "bonds_at_the_saddle": "C–H 1.69 Å", "log10_prefactor": 14.4}, {"step": "CH2* → CH* + H*", "times": "6", "rev-vdW-DF2": [-0.88, 0.18, 11.9, 12.1, 12.2], "r²SCAN+rVV10": [-1.08, 0.09, 12.8, 12.9, 12.9], "optB88-vdW": [-0.86, 0.22, 11.4, 11.7, 11.9], "RPBE": [-0.92, 0.15, 12.2, 12.3, 12.5], "bonds_at_the_saddle": "C–H 1.46 Å", "log10_prefactor": 13.7}, {"step": "CH* → C* + H*", "times": "15/4", "rev-vdW-DF2": [0.11, 1.28, 0.6, 2.8, 4.4], "r²SCAN+rVV10": [0.01, 1.27, 0.7, 2.9, 4.4], "optB88-vdW": [0.17, 1.33, 0.1, 2.3, 4.0], "RPBE": [0.25, 1.32, 0.2, 2.5, 4.1], "bonds_at_the_saddle": "C–H 1.58 Å", "log10_prefactor": 14.1}, {"step": "2 C* → C2*", "times": "15/8", "rev-vdW-DF2": [-0.17, 1.71, -4.8, -1.7, 0.5], "r²SCAN+rVV10": [-0.07, 1.87, -6.5, -3.1, -0.7], "optB88-vdW": [-0.24, 1.65, -4.1, -1.1, 1.0], "RPBE": [-0.37, 1.5, -2.5, 0.2, 2.2], "bonds_at_the_saddle": "C–C 2.04 Å", "log10_prefactor": 13.4}, {"step": "C2* + CH* → CHCC*", "times": "9/4", "rev-vdW-DF2": [1.25, 1.59, -3.8, -0.8, 1.2], "r²SCAN+rVV10": [1.45, 1.79, -5.9, -2.6, -0.3], "optB88-vdW": [1.28, 1.62, -4.1, -1.1, 1.0], "RPBE": [1.31, 1.65, -4.5, -1.4, 0.7], "bonds_at_the_saddle": "C–C 1.90 Å", "log10_prefactor": 13.1}, {"step": "CHCC* + H* → CH2CC*", "times": "9/4", "rev-vdW-DF2": [0.29, 1.09, 1.7, 3.8, 5.2], "r²SCAN+rVV10": [0.48, 1.2, 0.6, 2.8, 4.4], "optB88-vdW": [0.18, 1.1, 1.7, 3.7, 5.2], "RPBE": [0.15, 1.09, 1.8, 3.8, 5.2], "bonds_at_the_saddle": "C–H 1.43 Å", "log10_prefactor": 13.4}, {"step": "CH2CC* + H* → CH3CC*", "times": "9/4", "rev-vdW-DF2": [-0.13, 0.59, 6.7, 7.9, 8.7], "r²SCAN+rVV10": [-0.05, 0.67, 5.8, 7.1, 8.0], "optB88-vdW": [-0.18, 0.62, 6.4, 7.6, 8.4], "RPBE": [-0.23, 0.61, 6.5, 7.6, 8.5], "bonds_at_the_saddle": "C–H 1.62 Å", "log10_prefactor": 13.0}, {"step": "CH3CC* + H* → CH3CCH*", "times": "9/4", "rev-vdW-DF2": [0.02, 1.15, 1.6, 3.7, 5.2], "r²SCAN+rVV10": [0.12, 1.32, -0.3, 2.2, 3.9], "optB88-vdW": [0.0, 1.15, 1.6, 3.7, 5.2], "RPBE": [0.02, 1.18, 1.2, 3.4, 5.0], "bonds_at_the_saddle": "C–H 1.67 Å", "log10_prefactor": 13.8}, {"step": "CH3CCH* + H* → CH3CHCH*", "times": "9/4", "rev-vdW-DF2": [1.36, 1.41, -2.8, -0.1, 1.8], "r²SCAN+rVV10": [1.58, 1.58, -4.7, -1.7, 0.5], "optB88-vdW": [1.31, 1.39, -2.6, 0.0, 1.9], "RPBE": [1.35, 1.4, -2.7, 0.0, 1.8], "bonds_at_the_saddle": "C–H 1.24 Å", "log10_prefactor": 12.3}, {"step": "CH3CHCH* + H* → CH3CHCH2*", "times": "9/4", "rev-vdW-DF2": [0.68, 0.96, 3.0, 4.8, 6.0], "r²SCAN+rVV10": [0.78, 1.08, 1.7, 3.7, 5.2], "optB88-vdW": [0.64, 0.95, 3.1, 4.9, 6.1], "RPBE": [0.65, 0.96, 2.9, 4.7, 6.0], "bonds_at_the_saddle": "C–H 1.63 Å", "log10_prefactor": 13.2}, {"step": "CH3CHCH2* + H* → CH3CH2CH2*", "times": "9/4", "rev-vdW-DF2": [0.6, 0.84, 3.9, 5.6, 6.7], "r²SCAN+rVV10": [0.73, 0.97, 2.5, 4.4, 5.7], "optB88-vdW": [0.54, 0.83, 4.0, 5.6, 6.8], "RPBE": [0.5, 0.81, 4.3, 5.9, 7.0], "bonds_at_the_saddle": "C–H 1.52 Å", "log10_prefactor": 12.9}, {"step": "CH3CH2CH2* + H* → CH3CH2CH3*", "times": "9/4", "rev-vdW-DF2": [0.82, 1.49, -2.0, 0.9, 2.9], "r²SCAN+rVV10": [1.11, 1.78, -5.1, -1.7, 0.8], "optB88-vdW": [0.6, 1.36, -0.7, 2.0, 3.8], "RPBE": [0.41, 1.32, -0.2, 2.4, 4.2], "bonds_at_the_saddle": "C–H 1.55 Å", "log10_prefactor": 14.0}, {"step": "CH3CH2CH3* → CH3CH2CH3(g)", "times": "9/4", "rev-vdW-DF2": [0.38, 0.38, 11.5, 12.1, 12.4], "r²SCAN+rVV10": [0.47, 0.47, 10.5, 11.3, 11.8], "optB88-vdW": [0.44, 0.44, 10.8, 11.5, 12.0], "RPBE": [-0.24, 0.0, 13.0, 13.1, 13.1], "log10_prefactor": 15.4}, {"step": "W* → W(s)", "reaction_energy_eV": {"rev-vdW-DF2": -1.3, "r²SCAN+rVV10": -1.36, "optB88-vdW": -1.22, "RPBE": -1.2}}]}, {"dose": "(CH3)3CNH2", "sum": "3/4 (CH3)3CNH2(g) → 3/4 CH3CH2CH3(g) + 3/4 NH3(g) + 3/8 C2*", "steps": [{"step": "(CH3)3CNH2(g) → (CH3)3CNH2*", "times": "3/4", "rev-vdW-DF2": [-1.41, 0.0, 5.0, 4.9, 4.9], "r²SCAN+rVV10": [-1.6, 0.0, 5.0, 4.9, 4.9], "optB88-vdW": [-1.46, 0.0, 5.0, 4.9, 4.9], "RPBE": [-0.43, 0.0, 4.7, 4.2, 3.8]}, {"step": "(CH3)3CNH2* → CH3C(CH2)(CH3)NH2* + H*", "times": "3/4", "rev-vdW-DF2": [-0.66, 0.59, 7.3, 8.1, 8.7], "r²SCAN+rVV10": [-0.83, 0.58, 7.4, 8.2, 8.8], "optB88-vdW": [-0.55, 0.68, 6.3, 7.3, 8.1], "RPBE": [-0.38, 0.79, 5.1, 6.4, 7.2], "bonds_at_the_saddle": "C–H 1.50 Å", "log10_prefactor": 13.3}, {"step": "CH3C(CH2)(CH3)NH2* → CH3C(CH)(CH3)NH2* + H*", "times": "3/4", "rev-vdW-DF2": [-0.73, 0.48, 9.4, 10.0, 10.5], "r²SCAN+rVV10": [-0.89, 0.46, 9.6, 10.2, 10.7], "optB88-vdW": [-0.65, 0.57, 8.4, 9.2, 9.8], "RPBE": [-0.62, 0.61, 8.0, 8.9, 9.6], "bonds_at_the_saddle": "C–H 1.51 Å", "log10_prefactor": 14.3}, {"step": "CH3C(CH)(CH3)NH2* → CH3C(C)(CH3)NH2* + H*", "times": "3/4", "rev-vdW-DF2": [-0.72, 0.24, 11.4, 11.8, 12.0], "r²SCAN+rVV10": [-0.89, 0.24, 11.4, 11.8, 12.0], "optB88-vdW": [-0.69, 0.25, 11.3, 11.6, 11.9], "RPBE": [-0.77, 0.25, 11.3, 11.6, 11.8], "bonds_at_the_saddle": "C–H 1.63 Å", "log10_prefactor": 13.8}, {"step": "CH3C(C)(CH3)NH2* → CH3C(C)CH3* + NH2*", "times": "3/4", "rev-vdW-DF2": [-0.57, 0.83, 5.5, 6.9, 7.9], "r²SCAN+rVV10": [-0.58, 0.83, 5.4, 6.9, 7.9], "optB88-vdW": [-0.59, 0.82, 5.5, 6.9, 7.9], "RPBE": [-0.51, 0.93, 4.4, 6.0, 7.2], "bonds_at_the_saddle": "C–N 1.96 Å", "log10_prefactor": 14.2}, {"step": "CH3C(C)CH3* → CH3C(C)CH2* + H*", "times": "3/4", "rev-vdW-DF2": [-0.7, 0.48, 8.7, 9.3, 9.8], "r²SCAN+rVV10": [-0.88, 0.4, 9.4, 10.0, 10.4], "optB88-vdW": [-0.57, 0.57, 7.6, 8.5, 9.1], "RPBE": [-0.53, 0.63, 7.1, 8.0, 8.7], "bonds_at_the_saddle": "C–H 1.44 Å", "log10_prefactor": 13.5}, {"step": "CH3C(C)CH2* → CH3C(C)CH* + H*", "times": "3/4", "rev-vdW-DF2": [-0.56, 0.4, 10.4, 10.9, 11.3], "r²SCAN+rVV10": [-0.77, 0.4, 10.3, 10.9, 11.3], "optB88-vdW": [-0.49, 0.43, 10.1, 10.7, 11.1], "RPBE": [-0.58, 0.38, 10.6, 11.1, 11.5], "bonds_at_the_saddle": "C–H 1.53 Å", "log10_prefactor": 14.4}, {"step": "CH3C(C)CH* → CH3CC* + CH*", "times": "3/4", "rev-vdW-DF2": [-1.24, 0.39, 8.7, 9.4, 9.9], "r²SCAN+rVV10": [-1.44, 0.39, 8.7, 9.4, 9.9], "optB88-vdW": [-1.21, 0.42, 8.4, 9.1, 9.7], "RPBE": [-1.23, 0.49, 7.7, 8.6, 9.2], "bonds_at_the_saddle": "C–C 1.84 Å", "log10_prefactor": 12.8}, {"step": "CH* → C* + H*", "times": "3/4", "values": "as above"}, {"step": "CH3CC* + H* → CH3CCH*", "times": "3/4", "values": "as above"}, {"step": "CH3CCH* + H* → CH3CHCH*", "times": "3/4", "values": "as above"}, {"step": "CH3CHCH* + H* → CH3CHCH2*", "times": "3/4", "values": "as above"}, {"step": "CH3CHCH2* + H* → CH3CH2CH2*", "times": "3/4", "values": "as above"}, {"step": "CH3CH2CH2* + H* → CH3CH2CH3*", "times": "3/4", "values": "as above"}, {"step": "CH3CH2CH3* → CH3CH2CH3(g)", "times": "3/4", "values": "as above"}, {"step": "2 C* → C2*", "times": "3/8", "values": "as above"}, {"step": "NH2* + NH* → NH3* + N*", "times": "3/4", "rev-vdW-DF2": [0.66, 1.19, 1.6, 3.6, 5.0], "r²SCAN+rVV10": [0.66, 1.25, 1.0, 3.1, 4.6], "optB88-vdW": [0.64, 1.2, 1.5, 3.5, 4.9], "RPBE": [0.48, 1.13, 2.2, 4.1, 5.5], "bonds_at_the_saddle": "N–H 1.23 Å, N–H 1.42 Å", "log10_prefactor": 14.1}, {"step": "NH3* → NH3(g)", "times": "3/4", "rev-vdW-DF2": [1.21, 1.21, 3.5, 5.5, 6.9], "r²SCAN+rVV10": [1.33, 1.33, 2.2, 4.4, 6.0], "optB88-vdW": [1.2, 1.2, 3.6, 5.6, 7.0], "RPBE": [0.76, 0.76, 8.3, 9.5, 10.3], "log10_prefactor": 16.2}, {"step": "H* + N* → NH*", "times": "3/4", "rev-vdW-DF2": [0.22, 1.46, -1.9, 0.8, 2.7], "r²SCAN+rVV10": [0.34, 1.62, -3.6, -0.6, 1.5], "optB88-vdW": [0.2, 1.49, -2.2, 0.5, 2.5], "RPBE": [0.24, 1.48, -2.1, 0.6, 2.5], "bonds_at_the_saddle": "N–H 1.36 Å", "log10_prefactor": 13.7}]}]}, "competing_reactions": {"fastest_steps_of_each_reactant_and_ligand": {"W(CH3)6*": [{"step": "W(CH3)6* → W(CH3)5* + CH3*", "values": "as above"}, {"step": "W(CH3)6* → W(CH2)(CH3)5* + H*", "rev-vdW-DF2": [-3.23, 0.41, 9.3, 9.9, 10.2], "r²SCAN+rVV10": [-3.65, 0.43, 9.1, 9.7, 10.1], "optB88-vdW": [-2.73, 0.47, 8.7, 9.3, 9.8], "RPBE": [-1.92, 0.58, 7.5, 8.3, 9.0], "bonds_at_the_saddle": "C–H 1.49 Å", "log10_prefactor": 13.5}, {"step": "W(CH3)6* + H* → W(CH3)5* + CH4*", "note": "Its top isn't a converged saddle, but is held where a learned potential's was. In DFT further bonds parted beyond its top.", "rev-vdW-DF2": [-3.4, 0.3, 9.3, 9.8, 10.2], "r²SCAN+rVV10": [-3.56, 0.31, 9.2, 9.7, 10.1], "optB88-vdW": [-3.08, 0.32, 9.1, 9.7, 10.1], "RPBE": [-2.66, 0.39, 8.3, 9.0, 9.5], "log10_prefactor": 12.5}, {"step": "W(CH3)6* → W(CH3)6(g)", "rev-vdW-DF2": [0.84, 0.84, 7.5, 9.0, 10.0], "r²SCAN+rVV10": [1.05, 1.05, 5.2, 7.1, 8.4], "optB88-vdW": [0.88, 0.88, 7.1, 8.7, 9.7], "RPBE": [-0.32, 0.0, 13.0, 13.1, 13.1], "log10_prefactor": 16.4}], "(CH3)3CNH2*": [{"step": "(CH3)3CNH2* → CH3C(CH2)(CH3)NH2* + H*", "values": "as above"}, {"step": "(CH3)3CNH2* → (CH3)3CNH2(g)", "rev-vdW-DF2": [1.41, 1.41, 2.7, 5.2, 6.9], "r²SCAN+rVV10": [1.6, 1.6, 0.7, 3.5, 5.5], "optB88-vdW": [1.46, 1.46, 2.2, 4.7, 6.5], "RPBE": [0.43, 0.43, 13.0, 13.1, 13.1], "log10_prefactor": 17.6}], "CH3*": [{"step": "CH3* → CH2* + H*", "values": "as above"}, {"step": "CH3* → CH3(g)", "rev-vdW-DF2": [2.71, 2.71, -11.5, -6.5, -3.1], "r²SCAN+rVV10": [2.76, 2.76, -11.9, -6.9, -3.4], "optB88-vdW": [2.58, 2.58, -10.0, -5.3, -2.1], "RPBE": [2.09, 2.09, -4.8, -1.1, 1.5], "log10_prefactor": 17.3}]}, "the_precursor_alone": {"about": "One dose and purge of the precursor on the clean face at 400 °C, in rev-vdW-DF2's simulation.", "gases_given_off_less_taken_up_per_nm2": {"H2(g)": 21, "W(CH3)6(g)": -2.3, "CH4(g)": 0.006}, "left_on_each_nm2": {"C2*": 7.0}, "one_of_its_routes": "W(CH3)6(g) → W(s) + 9 H2(g) + 3 C2*", "steps": [{"step": "W(CH3)6(g) → W(CH3)6*", "values": "as above"}, {"step": "W(CH3)6* → W(CH3)5* + CH3*", "values": "as above"}, {"step": "W(CH3)5* → W(CH3)4* + CH3*", "values": "as above"}, {"step": "W(CH3)4* → W(CH3)3* + CH3*", "values": "as above"}, {"step": "W(CH3)3* → W(CH3)2* + CH3*", "values": "as above"}, {"step": "W(CH3)2* → W(CH2)(CH3)* + H*", "values": "as above"}, {"step": "W(CH2)(CH3)* → W(CH3)* + CH2*", "values": "as above"}, {"step": "W(CH3)* → W(CH2)* + H*", "rev-vdW-DF2": [-0.41, 0.39, 8.5, 9.0, 9.4], "r²SCAN+rVV10": [-0.53, 0.47, 7.7, 8.3, 8.8], "optB88-vdW": [-0.24, 0.49, 7.5, 8.1, 8.6], "RPBE": [0.02, 0.7, 5.2, 6.3, 7.1], "bonds_at_the_saddle": "C–H 1.56 Å", "log10_prefactor": 12.5}, {"step": "W(CH2)* → W* + CH2*", "rev-vdW-DF2": [-0.39, 0.22, 10.5, 10.8, 11.1], "r²SCAN+rVV10": [-0.41, 0.2, 10.6, 11.0, 11.2], "optB88-vdW": [-0.41, 0.21, 10.5, 10.9, 11.2], "RPBE": [-0.43, 0.22, 10.4, 10.8, 11.1], "bonds_at_the_saddle": "W–C 3.13 Å", "log10_prefactor": 12.8}, {"step": "CH3* → CH2* + H*", "times": "4", "values": "as above"}, {"step": "CH2* → CH* + H*", "times": "6", "values": "as above"}, {"step": "CH* → C* + H*", "times": "6", "values": "as above"}, {"step": "2 C* → C2*", "times": "3", "values": "as above"}, {"step": "2 H* → H2*", "times": "9", "rev-vdW-DF2": [1.03, 1.07, 2.5, 4.6, 6.0], "r²SCAN+rVV10": [1.21, 1.23, 0.6, 3.0, 4.8], "optB88-vdW": [1.0, 1.05, 2.8, 4.7, 6.1], "RPBE": [1.01, 1.06, 2.7, 4.7, 6.1], "bonds_at_the_saddle": "H–H 1.05 Å", "log10_prefactor": 14.0}, {"step": "H2* → H2(g)", "times": "9", "rev-vdW-DF2": [0.43, 0.43, 10.3, 11.0, 11.5], "r²SCAN+rVV10": [0.58, 0.58, 8.8, 9.7, 10.4], "optB88-vdW": [0.37, 0.37, 11.0, 11.5, 11.9], "RPBE": [0.25, 0.25, 12.2, 12.6, 12.8], "log10_prefactor": 14.8}, {"step": "W* → W(s)", "values": "as above"}]}, "by_thermodynamics": {"about": "Each reactant's most favourable overall reaction by itself or with the film, whatever its rate, among the calculated solids and this network's gases, by rev-vdW-DF2's free energy at 300 °C.", "W(CH3)6": {"reaction": "5 W(s) + W(CH3)6(g) → 6 WC(s) + 9 H2(g)", "electronic energy, and free energy at 200, 300 and 400 °C with each gas at 1 bar, in eV": {"rev-vdW-DF2": [-3.92, -9.65, -10.49, -11.33], "r²SCAN+rVV10": [-2.99, -8.71, -9.55, -10.39], "optB88-vdW": [-3.48, -9.2, -10.04, -10.88], "RPBE": [-1.57, -7.3, -8.13, -8.98]}, "agreement": "The functionals agree on the sign at 300 °C, where they differ by up to 2.36 eV, or 25% of its mean size."}, "(CH3)3CNH2": {"reaction": "6 W(s) + (CH3)3CNH2(g) → W2N(s) + 4 WC(s) + 11/2 H2(g)", "electronic energy, and free energy at 200, 300 and 400 °C with each gas at 1 bar, in eV": {"rev-vdW-DF2": [-0.35, -3.87, -4.34, -4.81], "r²SCAN+rVV10": [0.3, -3.22, -3.69, -4.16], "optB88-vdW": [-0.29, -3.8, -4.27, -4.75], "RPBE": [1.54, -1.97, -2.44, -2.92]}, "agreement": "The functionals agree on the sign at 300 °C, where they differ by up to 1.90 eV, or 52% of its mean size."}}, "decomposition_in_the_gas": {"method": "Single points in Gaussian bases in our DFT code, on PBE0-D3(BJ) structures, for the single steps that a search with the learned potential OrbMol-v2 found likeliest. Saddles have transition-state theory's rates, and bonds that break without one a ceiling, from rejoining at every collision. The rates are for 10 Pa of the vapour in 100 Pa of N2, and are forward ones alone, so less is lost where the products rejoin. Surfaces, chains and routes of several steps aren't counted, and can be far faster. Against 5 measured rates of silanes' and aluminium alkyls' eliminations at high pressure, the rates were off by a mean factor of 18.1 in ωB97M-V, 19.8 in PBE0-D3(BJ) and 86.0 in r²SCAN-D4. As free-energy barriers, in ωB97M-V, 8 differences between them of over 0.2 eV (0.68 on average) were 29% off, and 100% had the right sign. So ωB97M-V missed our pass mark (tenfold, with differences under 50% off and 85% right in sign). No transition metal's rate was checked, nor the slowing at low pressure. These rates aren't in the simulation.", "W(CH3)6": {"fastest_at_400_°C": "W(CH3)6 → W(CH3)5 + CH3", "log10 of a ceiling on the calculated channels' forward rate per second at 200, 300 and 400 °C": {"ωB97M-V": [3.1, 5.5, 6.3], "PBE0-D3(BJ)": [3.7, 5.7, 6.4], "r²SCAN-D4": [4.3, 5.9, 6.5], "ωB97M(2)": [1.8, 4.8, 6.1], "CCSD(T)": [2.6, 5.3, 6.2]}}, "(CH3)3CNH2": {"fastest_at_400_°C": "(CH3)3CNH2 → CH3C(CH3)NH2 + CH3", "log10 of a ceiling on the calculated channels' forward rate per second at 200, 300 and 400 °C": {"ωB97M-V": [-17.9, -11.6, -7.0], "PBE0-D3(BJ)": [-16.1, -9.9, -5.6], "r²SCAN-D4": [-13.8, -7.9, -3.9], "ωB97M(2)": [-18.6, -12.3, -7.6], "CCSD(T)": [-18.3, -11.8, -7.1]}}}}, "simulated_growth": {"about": "Simulated every 25 °C. Growth is the metal's atoms a nm² in the last cycle, and counts from 0.15. It's unlimited, as in chemical vapour deposition, if it's over 30 or if a dose of the precursor by itself still deposits over a quarter as much after 200 to 1,900 s of it, on the shared steps, which lack any traps or routes that this cycle's add. That deposit may then still be changing, by tenfold or more. What one reactant deposits otherwise is named at about that share, and etching is a net loss of the metal. Such rates assume an endless supply of gas. Self-limited growth needn't be saturated, since the cycle may clear the residues that stop a reactant by itself. A window is where growth is self-limited, the metal's share of the deposit is within 9 at.% of the film's, the precursor doesn't go on depositing with its residues, and no foreign solid is named. One is named only if it's favoured at the end of every dose (in unlimited growth, of the precursor's), among the elements and the incomplete set of compounds, nearly all binary, that were calculated. The face also has to hold over one atom a nm² of each of its foreign elements, even if only in whole ligands, so a solid may be favoured within a window too. Of several, the one that gains most for each of its atoms is named, though another may be more stable. All four functionals put every checked deposition from a halide, a carbonyl or RuO4 too far uphill, by about half of its enthalpy's mean size, so a lack of growth, or etching, may be false even where they agree.", "doubt": "The precursor's carbon has no sink in the model's main runs, so any that stays shuts the face, and limits the growth by assumption. A lack of deposition by the precursor alone, or a window's upper end, is therefore no sign that it's stable. In the other limit, if its carbon can also become graphite with no barrier, which may be too easy, the precursor alone first goes on depositing at 100 °C in rev-vdW-DF2. Only bare C atoms and chains become graphite, so any other fragments can jam the face, and delay that by over 100 K.", "rev-vdW-DF2": {"outcomes": {"50 to 650 °C": "no growth of W, with solid C favoured"}, "°C": [100, 150, 200, 250, 300, 350, 400], "W in a cycle": [0, 0, 0, 0, 0, 0, 0], "W from the precursor alone, with no sink for its carbon": [0, 0, 0, 0, 0, 0, 0], "W from the precursor alone, if its residues can form solids, and its carbon graphite, with no barrier": [0.99, 6.3, 6.4, 5.9, 5.5, 5.4, 5.5], "C left in broken ligands by its first dose": [14, 14, 13, 13, 14, 14, 14], "at_400_°C_where_the_cycles_give_no_growth": {"left_on_each_nm2": {"C2*": 7.0}, "most_limiting_step": "The face is still slowly filling with C, of which the doses remove less than they bring."}}, "r²SCAN+rVV10": {"outcomes": {"50 to 300 °C": "no growth of W, with solid C favoured", "325 °C": "no growth of W, with solid WC favoured", "350 to 425 °C": "no growth of W, with solid C favoured", "450 to 500 °C": "no growth of W, with solid WC favoured", "525 to 650 °C": "no growth of W, with solid C favoured"}, "°C": [100, 150, 200, 250, 300, 350, 400], "W in a cycle": [0, 0, 0, 0, 0, 0, 0], "W from the precursor alone, with no sink for its carbon": [0, 0, 0, 0, 0, 0, 0], "W from the precursor alone, if its residues can form solids, and its carbon graphite, with no barrier": [0.026, 2.0, 8.6, 8.2, 7.7, 7.4, 7.4], "C left in broken ligands by its first dose": [14, 14, 14, 14, 14, 14, 14], "at_400_°C_where_the_cycles_give_no_growth": {"left_on_each_nm2": {"C2*": 7.0}, "most_limiting_step": "The face is still slowly filling with C, of which the doses remove less than they bring."}}, "optB88-vdW": {"outcomes": {"50 to 650 °C": "no growth of W, with solid C favoured"}, "°C": [100, 150, 200, 250, 300, 350, 400], "W in a cycle": [0, 0, 0, 0, 0, 0, 0], "W from the precursor alone, with no sink for its carbon": [0, 0, 0, 0, 0, 0, 0], "W from the precursor alone, if its residues can form solids, and its carbon graphite, with no barrier": [0.73, 4.9, 5.8, 5.2, 4.7, 4.4, 4.3], "C left in broken ligands by its first dose": [13, 14, 13, 13, 14, 14, 14], "at_400_°C_where_the_cycles_give_no_growth": {"left_on_each_nm2": {"C2*": 7.0, "C*": 0.053}, "most_limiting_step": "The face is still slowly filling with C, of which the doses remove less than they bring."}}, "RPBE": {"outcomes": {"50 to 250 °C": "no growth of W", "275 to 650 °C": "no growth of W, with solid WC favoured"}, "°C": [100, 150, 200, 250, 300, 350, 400], "W in a cycle": [0, 0, 0, 0, 0, 0, 0], "W from the precursor alone, with no sink for its carbon": [0, 0, 0, 0, 0, 0, 0], "W from the precursor alone, if its residues can form solids, and its carbon graphite, with no barrier": [0, 0, 0, 0, 0, 0, 0], "still_changing_in_the_last_cycle": "625 °C", "C left in broken ligands by its first dose": [0, 0, 0, 0, 0, 0, 0.0089], "at_400_°C_where_the_cycles_give_no_growth": {"left_on_each_nm2": {"C2*": 3.7, "N*": 1.8, "C*": 0.063}, "most_limiting_step": "The face is still slowly filling with C, of which the doses remove less than they bring."}}, "rev-vdW-DF2, if every adsorbate crowds every other": {"50 to 75 °C": "no growth of W, with solid WC favoured", "100 to 225 °C": "no growth of W, with solid C favoured", "250 to 650 °C": "no growth of W, with solid WC favoured"}}, "one_simulated_cycle": {"about": "Cycle 100 of rev-vdW-DF2's simulation at 400 °C, on each nm². Only the largest amounts are given.", "doses": [{"dose": "W(CH3)6", "gases_given_off_less_taken_up": {}, "left_after_its_purge": {"C2*": 7.0}}, {"dose": "(CH3)3CNH2", "gases_given_off_less_taken_up": {}, "left_after_its_purge": {"C2*": 7.0}}]}, "simulated_window_up_to_400_°C": {"rev-vdW-DF2": "none", "r²SCAN+rVV10": "none", "optB88-vdW": "none", "RPBE": "none", "agreement": "No functional has one.", "rev-vdW-DF2, if every adsorbate crowds every other": "none"}}